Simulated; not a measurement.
{"formula": "Na4Pu3HfTe8", "space_group": "R-3m", "property": "relaxed structure and formation energy", "method": {"name": "r²SCAN+rVV10", "program": "dft", "known_error": "On compounds of Pa to Cm in our tests, with or without rVV10, it missed over 50 measured formation enthalpies by 0.07 to 0.08 eV per atom and 147 volumes by 2.2% on average."}, "notes": ["A learned potential took the relaxation's first steps, and DFT finished it. No distortion of lower symmetry was looked for, except any that an order of spins or orbitals brings, so the crystal may be unstable against one.", "The values with spin–orbit coupling rest on a further run, with no atom moved and the spins started along c. All the others leave it out. With Pa to Cm we haven't tested the coupling's effect on the formation energy against measurement, and it can differ much between functionals and between programs.", "The hull is built from a list of measured and predicted phases of these elements, in the same method. Most of those were relaxed by a learned potential and then loosely by DFT, which in a few left the potential's cell as it was.", "In our tests the cohesive energies of 22 transition metals missed by 0.4 eV per atom on average, and a compound carries its elements' errors in proportion.", "In our tests the cohesive energies of Th to Cm missed by up to 1 eV per atom.", "The density takes Pu's mass number as 244.", "The states at the Fermi level are averaged over about 0.1 eV.", "A label such as Na1 counts that element's sites, in the structure's order.", "Our list of phases has no other structure of this formula, so none was compared.", "A partly filled 5f shell has several states in r²SCAN, and a calculation can end in one that is up to 0.1 eV per atom above the lowest, with another gap and another ranking of the magnetic orders. In our tests, r²SCAN's volumes for metals with moments on plutonium ran from 6% too small to 10% too large.", "The moments on plutonium are the spins alone, without the orbital moment, which opposes the spin and is usually as large or larger. The real moments on plutonium, and their order, may be quite different, and in many such metals they vanish. With five 5f electrons plutonium's real moment is about 1 μB at most, and with six it is zero, so a larger spin here doesn't mean a larger real moment.", "Plutonium has no stable isotope, so this crystal is radioactive.", "r²SCAN+rVV10 can give a metal moments that are too large, or that the real one lacks, and can choose the wrong order."], "caution": "Some of these results are doubtful; see the notes after them.", "values": {"formation_energy_eV_per_atom": -1.273, "energy_above_hull_meV_per_atom": 6, "cohesive_energy_eV_per_atom": 3.92, "band_gap_eV": 0.0, "states_at_fermi_level_per_eV_per_atom": 0.53, "unenhanced_sommerfeld_coefficient_mJ_per_K2_per_mol_of_atoms": 1.25, "density_g_per_cm3": 6.68, "volume_Å3_per_atom": 31.44, "magnetic_order": "ferromagnetic", "kind_of_order_is_decided_in_this_method": false, "net_moment_μB_per_formula_unit": 16.0, "formation_energy_with_spin_orbit_eV_per_atom": -1.243, "band_gap_with_spin_orbit_eV": 0.0, "states_at_fermi_level_with_spin_orbit_per_eV_per_atom": 0.9, "dimensions_of_bonding": 3, "is_polar": false, "nearest_neighbours_Å": {"Hf–Te": 2.94, "Pu–Te": 3.14, "Na–Te": 3.17}, "neighbours": {"Na1": "6 Te at 3.38 Å [NaTe₆ octahedron]", "Na2": "6 Te at 3.17 Å [NaTe₆ octahedron, angles 81 to 99°]", "Pu": "6 Te (2 at 3.14 and 4 at 3.15 Å) [PuTe₆ octahedron, angles 83 to 97°]", "Hf": "6 Te at 2.94 Å [HfTe₆ octahedron]", "Te1": "3 Pu at 3.14 Å and 3 Na at 3.17 Å", "Te2": "1 Hf at 2.94 Å, 2 Pu at 3.15 Å and 3 Na (2 at 3.17 and 1 at 3.38 Å)"}, "lowest_mixture_of_other_formulas": [{"formula": "NaPuTe2", "space_group": "R-3m", "share_of_atoms": 0.667, "formation_energy_eV_per_atom": -1.364, "structure_is_from": "Alexandria"}, {"formula": "Na2HfTe3", "space_group": "C2/m", "share_of_atoms": 0.25, "formation_energy_eV_per_atom": -1.092, "structure_is_from": "Alexandria"}, {"formula": "Pu3Te4", "space_group": "I-43d", "share_of_atoms": 0.049, "formation_energy_eV_per_atom": -1.486, "structure_is_by_analogy": true}, {"formula": "Hf3Te2", "space_group": "I4/mmm", "share_of_atoms": 0.035, "formation_energy_eV_per_atom": -0.709, "structure_is_from": "the Materials Project"}], "energy_above_that_mixture_meV_per_atom": 6}, "structure": {"cell": {"a": 8.873, "c": 22.134}, "sites": [["Na", "3a", 0, 0, 0], ["Na", "9e", 0.5, 0, 0], ["Pu", "9d", 0.5, 0, 0.5], ["Hf", "3b", 0, 0, 0.5], ["Te", "6c", 0, 0, 0.2486], ["Te", "18h", 0.1555, 0.8445, 0.5771]], "relaxed_in": "r²SCAN+rVV10", "before_relaxation": {"source": "a calculated one from the Alexandria database", "space_group": "R-3m", "cell": {"a": 8.837, "c": 22.577}, "sites": [["Na", "3a", 0, 0, 0], ["Na", "9e", 0.5, 0, 0], ["Pu", "9d", 0.5, 0, 0.5], ["Hf", "3b", 0, 0, 0.5], ["Te", "6c", 0, 0, 0.246], ["Te", "18h", 0.1569, 0.8431, 0.5761]]}}, "notes_on_the_results": {"notes": ["Through its 6 Te, Na1 shares edges with 6 Na and 6 Pu, and corners with 6 Hf. Through its 6 Te, Na2 shares edges with 6 Na, 4 Pu and 2 Hf, and corners with 6 Pu. Through its 6 Te, Pu shares edges with 6 Na, 4 Pu and 2 Hf, and corners with 6 Na. Through its 6 Te, Hf shares edges with 6 Na and 6 Pu, and corners with 6 Na.", "The formation energy is relative to bcc Na, distorted δ-Pu (not its usual form, antiferromagnetic in r²SCAN+rVV10, unlike the real metal), hcp Hf and trigonal Te.", "The magnetic order is undecided, since the lowest states are too close to rank with confidence.", "Any gap is under 0.05 eV. Its Fermi level lies about 0.1 eV above a gap of about 0.4 eV, with 1 electron between them for every 16 atoms. DFT can miss strong correlation in the 5f bands of plutonium, so the real states at the Fermi level may be quite different.", "Spin–orbit coupling's change in the states at the Fermi level is so large that it may come from a sharp peak in the density of states, and is then unreliable."]}, "run_times": {"relaxation_and_ground_state": ["The learned potential PET-OMat, first guess at the structure, which DFT may not use (16 atoms): 7 s on 4 vCPUs (Intel Xeon).", "r²SCAN+rVV10 single point (16 atoms, 25 k-points, spin-polarised): 8.3 min on 4 vCPUs (Intel Xeon).", "r²SCAN+rVV10 single point, 9 runs (spin-polarised): from 1.8 min (16 atoms, 4×4×4 k-mesh, light settings) to 17 min (64 atoms, 16 k-points, light settings) on 16 vCPUs, summing to 54 min.", "r²SCAN+rVV10 relaxation (16 atoms, 108 k-points, spin-polarised, 6 steps): 5.8 min on 16 vCPUs (Intel Xeon).", "r²SCAN+rVV10 single point with band energies, 2 runs (16 atoms, 8×8×8 k-mesh, spin-polarised): 2.9 min (bands at 60 k-points) and 6.3 min (bands at 7 k-points) on 16 vCPUs.", "r²SCAN+rVV10 single point with density of states (16 atoms, 50 k-points, 400-point k-mesh for the density of states, spin-polarised): 2.6 min on 16 vCPUs (Intel Xeon).", "r²SCAN+rVV10+SOC single point with density of states (16 atoms, 50 k-points, 400-point k-mesh for the density of states): 19 min on 16 vCPUs (Intel Xeon).", "Together these used 25 vCPU-hours."]}}